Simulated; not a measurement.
{"formula": "TmRuB2", "space_group": "Pnma", "property": "optical response and colour of a metal", "method": {"name": "r²SCAN", "program": "our DFT code", "known_error": "In our tests on 21 metals, its reflectance near 633 nm missed the measured one by 4 percentage points in the median, but by 19 to 28 in copper, TiN and AuAl₂, and in an earlier test by 38 in VN."}, "notes": ["The spectrum is that of independent particles, without local fields or spin–orbit coupling. The free electrons' damping isn't calculated, but taken as 0.1 eV. The transitions between bands are smeared by 0.1 eV, and their lifetimes, which would smooth peaks and dips, are left out.", "A reflectance is a flat surface's at normal incidence, and the colour is that of its mirror reflection in daylight. They and ε are means over polarisations. The film is free-standing and has that mean ε, and the sunlight is AM1.5G. The sphere is far smaller than the wavelength, and a value for a range is a mean over photon energy. The dip is the lowest clear local minimum from 390 to 750 nm, and its place is only rough.", "The lowest plasmon is taken as the first energy at which ε₁ rises through zero with an ε₂ under 2, or under 5 if that zero is sharp. The strongest peak of energy loss can lie far higher. Over 8 eV ε₁ often grazes zero, so the plasmon can be many eV wide, and another zero could have counted. Its energy hasn't been tested against measurement."], "structure": {"cell": {"a": 5.82, "b": 5.253, "c": 6.292}, "sites": [["Tm", "4c", 0.0101, 0.25, 0.1651], ["Ru", "4c", 0.1815, 0.25, 0.6818], ["B", "8d", 0.134, 0.5835, 0.4626]], "relaxed_in": "r²SCAN", "starting_structure": "a calculated one from the Materials Project"}, "values": {"unscreened_plasma_energy_of_free_electrons_eV": 2.25, "least_unscreened_plasma_energy_over_polarisations_eV": 2.19, "polarisation_of_plasmon_and_onset": "none, as they are those of the mean ε", "lowest_plasmon_eV": 19.48, "interband_onset_eV": null, "reflectance_percent": {"450 nm": 41, "550 nm": 53, "633 nm": 51, "650 nm": 51}, "permittivity_at_633_nm": {"ε1": 8.2, "ε2": 22}, "dip_in_reflectance": {"wavelength_nm": 450, "reflectance_percent": 41}, "interband_ε2": {"0.5 eV": 45, "0.75 eV": 22, "1 eV": 17, "1.25 eV": 19, "1.5 eV": 23, "2 eV": 22, "3 eV": 14, "5 eV": 10}, "colour_CIELAB": {"L*": 77, "a*": -3, "b*": 10, "C*": 10}, "sunlight_absorbed_by_an_opaque_piece_percent": 50, "daylight_through_a_10_nm_film_percent": 23, "width_of_hyperbolic_range_eV": 0.0, "absorption_of_a_small_sphere_in_water_um2_per_um3": {"400 to 700 nm": 13, "700 to 1350 nm": 4.4}, "mean_interband_ε2_from_800_to_2500_nm": 23}, "ground_state": {"method": "r²SCAN", "program": "our DFT code", "energy_above_hull_meV_per_atom": 0, "magnetic_order_without_4f_moments": "none"}, "notes_on_the_results": {"notes": ["Our DFT code found the electrons' ground state again for the spectrum, with its own PAW datasets, at the structure that an earlier build had relaxed. The spectrum's ε₁ includes, at each photon energy, the part from the empty bands above those that are summed, and from the atoms' cores where their datasets allow that.", "The free electrons' plasma energy is 2.25 eV (2.2 along a, 2.4 along b and 2.2 along c). The mean ε₁ first rises through zero at 0.79 eV, but with an ε₂ of 21 that is too damped to count as a plasmon. The lowest zero that is sharp, or has little loss, is the plasmon at 19.48 eV.", "Up to 8 eV, the mean ε₂ of the transitions between bands has a local peak of 23 at 1.6 eV. It is already over 1 at 0.3 eV, the lowest energy that is looked at, so no onset is given. A clear window, in which it stays under 1 just above the plasmon, is looked for only where the plasmon lies under 5 eV.", "At 633 nm, depending on the polarisation, it reflects 49% along a, 53% along b and 50% along c, a contrast of 5 points by the unrounded values.", "The absorption of a small sphere of it in water has no strong, clear peak between 0.5 and 5 eV, but rises to 42 μm² per μm³ by 5 eV. The sphere's plasmon needs ε₁ near −3.5 and a small ε₂.", "From 5.90 eV to 8 eV, the highest that is looked at, ε₁ is negative for one polarisation and positive for another, and that is the widest of several such stretches. But to count as hyperbolic it has to be larger in size than ε₂ in both, and no such range is 0.05 eV wide. Within that stretch it comes nearest at 6.41 eV, where ε is −0.90 + 8.2i along a, 0.40 + 7.6i along b and 0.98 + 8.7i along c.", "The 4f electrons of Tm are held in the core, so their absorption is missing.", "The remaining notes are on the crystal's structure and ground state.", "Tm is calculated as trivalent, with its 4f electrons held in the core, so their moment and levels are left out. For the structure and ground state, its PAW file is pslibrary's, regenerated with an added f projector that was set by agreement with VASP."]}, "run_times": {"this_property": ["Our DFT code, r²SCAN single point with independent-particle optics (16 atoms, 300 k-points, 104 empty bands, k·p interpolation between 150 of the k-points): 39 s on 16 vCPUs (Intel Xeon)."]}}